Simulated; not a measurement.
{"formula": "CsSrPdF6", "space_group": "Imma", "property": "magnetic ground state among collinear orders", "method": {"name": "r²SCAN", "program": "dft", "known_error": "On insulators without a U in our tests, it told rightly whether a magnet has a net moment or is an antiferromagnet in 124 of 135, missed measured ordered moments by 0.4 μB on average, and gave an order to 9 of 22 that really have none. Its competing phases and elements may have used any of our builds. Put on one zero, their energies agreed within 0.13 meV per atom in nine of ten, but about one magnetic run in fifty ended in another state."}, "notes": ["The moments are spins alone, and a site's is that within a sphere whose radius is about 0.4 of its atom's shortest bond."], "caution": "Some of these results are doubtful; see the notes after them.", "values": {"magnetic_order": "antiferromagnetic", "kind_of_order_is_decided_in_this_method": true, "net_moment_μB_per_formula_unit": 0.0, "site_moments_μB": {"Pd": [0.55, -0.55]}, "list_of_orders_from_another_structure_or_filling": [{"order": "spins opposed in all of the Pd–Pd pairs at 4.06 Å and none at 6.49 Å", "energy_meV_per_magnetic_atom": -116}, {"order": "spins opposed in all of the Pd–Pd pairs at 4.06 Å and half at 6.49 Å", "energy_meV_per_magnetic_atom": -116}, {"order": "the ground state's order (spins opposed in all of the Pd–Pd pairs at 4.06 Å and all at 6.49 Å)", "energy_meV_per_magnetic_atom": -116}, {"order": "spins opposed in half of the Pd–Pd pairs at 4.06 Å and half at 6.49 Å", "energy_meV_per_magnetic_atom": -57}, {"order": "parallel spins (0.3 μB on Pd)", "energy_meV_per_magnetic_atom": 0}]}, "structure": {"cell": {"a": 7.958, "b": 8.052, "c": 10.298}, "sites": [["Cs", "4e", 0, 0.25, 0.6545], ["Sr", "4c", 0.25, 0.25, 0.25], ["Pd", "4a", 0, 0, 0], ["F", "4e", 0, 0.25, 0.0754], ["F", "4e", 0, 0.25, 0.3717], ["F", "16j", 0.1745, 0.0249, 0.8672]], "relaxed_in": "r²SCAN", "starting_structure": "a calculated one from the Alexandria database"}, "ground_state": {"method": "r²SCAN", "program": "dft", "energy_above_hull_meV_per_atom": 41}, "notes_on_the_results": {"notes": ["By their coarse meshes of k-points, the list's energies can be several meV off.", "The runs in the list of orders had another structure, spin state or filling of the orbitals than the ground state, so their energies don't measure the coupling of its spins.", "Spins are opposed in all of the Pd–Pd pairs at 4.03 Å. The spins form alternating (011) layers, 3.2 Å apart.", "This is the lowest state found from nine collinear starts. The list's distances and energies, per Pd, are from rougher runs with fewer k-points, on the structure to which parallel spins first relaxed. With the two compared states relaxed and with the full k-points, this state lies 74 meV per Pd below parallel spins. The order that is lowest in the list has no final run to set against this one, so the pattern of the opposed spins is in doubt. The list leaves out further states, from +21 up. In the list, the state at 0 is a metal.", "Parallel spins gain 53 meV per Pd when they are relaxed from the opposed order's symmetrised structure, with the net moment held at 2 μB in the primitive cell, instead of the 0.3 that they had reached freely. That shifts atoms by up to 0.24 Å, and the gain includes any tilts or other moves that come with it. The comparison of the orders is with that state.", "Without a U, the gap in r²SCAN of a compound with moments on an open d shell can be several times too narrow."]}}